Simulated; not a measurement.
{"material": "amorphous SiO₂/largely crystalline HfO₂ with an oxide layer of 75% Sr and 25% Lu", "family": "dipole layers between amorphous silica and largely crystalline hafnia", "design": {"dopant": "Sr", "codopant": "Lu", "share": 25}, "added_cations_1e14_per_cm2": {"Lu": 1.81, "Sr": 5.44}, "method": "Learned potentials made this structure. NEP89 quenched the two films, and PET-MAD relaxed them, and then, with every mass set to 25 u, melted the middle of the stack at 5000 K, held it at 3200 K for 4.5 ps, cooled it to 1400 K in 9 ps and then to 100 K, and relaxed it. r²SCAN at 500 eV (PAW, Γ point, dipole correction) then relaxed it for up to 12 steps, towards 0.12 eV/Å. Atoms tagged 0 stayed where the potentials put them, and those tagged 2 moved as one body. The undoped stacks' and crystalline oxides' values were calculated beforehand in the DFT code, with the same PAW files. A threshold shift is the vacuum step of a blank, which is the same stack with a layer of HfO₂, less this stack's.", "check_against_measurements": "This method missed its check: for six elements, differences between mean shifts were 0.32 V off, where 0.25 was allowed and predicting no change gives 0.44. That supports a large change's direction, and not its size. The other quantities are unchecked. No measured shift was compared for Lu. Measured with Sr alone, in other stacks: the most negative of five caps of unknown dose (Kirsch et al., Applied Physics Letters, 2008), whose shifts were 0.25 to 0.6 V in size (Sivasubramani et al., VLSI Symposium 2007).", "limits": "There is no silicon channel, gate metal or fixed charge, and the layer was put at the interface by hand. The potentials have no explicit long-range electrostatics. PET-MAD's energies favour large dipoles more than r²SCAN's do, so it probably exaggerates differences between layers. The slab's free faces can set its gap. The melt's height is fixed by an assumed volume for each oxide, which the added thickness mostly repeats.", "note": "This is one small glass. Its step scatters from glass to glass by 0.6 to 1.2 V, depending on the layer, so only the mean of many is a prediction. A state's shares are as the DFT code divides it among the atoms, and another division would give other shares.", "zero_of_the_shifts": "The blank only adds HfO₂ to HfO₂, which should shift nothing, yet its vacuum step lies 0.26 ± 0.05 V from that of the stack with no layer, for an unknown cause. So the zero of these shifts is unsure by about that much, and those from the blank were mostly more negative than the measured ones.", "threshold_shift_of_all_cells_V": {"mean": -1.041, "standard_error": 0.085, "cells": 128, "mean_from_the_stack_with_no_layer": -0.776}, "r2SCAN": {"vacuum_step_hafnia_less_silica_eV": 1.056, "slab_gap_eV": 1.855, "highest_filled_state_shares": {"O": 0.9, "Si": 0.0, "Hf": 0.02, "Sr": 0.02, "Lu": 0.06}, "lowest_empty_state_shares": {"O": 0.51, "Si": 0.49, "Hf": 0.0, "Sr": 0.0, "Lu": 0.0}, "threshold_shift_V": -2.111, "largest_force_left_eV_per_angstrom": 0.1, "dopants": {"Lu": {"effective_coordination_number": 4.76, "oxygen_bond_angstrom": 2.209, "share_of_its_oxygens_on_Si": 0.11, "share_of_its_oxygens_on_Hf": 0.78}, "Sr": {"effective_coordination_number": 5.16, "oxygen_bond_angstrom": 2.528, "share_of_its_oxygens_on_Si": 0.32, "share_of_its_oxygens_on_Hf": 0.64}}, "Si_O_Si_bridges": 44, "oxygens_on_one_Si": 6, "O_O_bonds": 0}, "structure_from_the_learned_potentials": {"cell_angstrom": [10.5, 10.5, 29.0], "elements": "O Si O O O Si Si Si Si O O Si O O Si O O Si O O O Si O O O O O Si Si Si O O O O O Si O Si O Si O O O Si Si O O O Si Si O O Si O Si O O O O O O Si O O Si O O O O O O Si Hf O O Hf O Hf O Hf O O Hf O Hf O O O O O Hf Hf Hf O O Hf O O O Hf O Hf O Hf O O O O Hf Hf Hf Hf O Hf O O O Hf O O O O O Hf O Hf O O O O Hf O O O O Hf O O O O O Hf O O Sr Sr O Sr O O Sr Sr Lu Lu Sr O O O O O O", "tags": "00010110100001111010110111100011010001011100000110011110100001100101011122221121112222111111222122112222111122111222211221212211111221112122221111111111111111111", "positions_angstrom": [[9.705, 2.914, 5.186], [5.353, 4.503, 6.596], [2.316, 9.972, 5.71], [6.146, 2.918, 10.111], [0.91, 6.389, 7.526], [8.724, 8.273, 12.051], [5.568, 6.838, 11.121], [0.956, 6.766, 5.927], [2.528, 7.31, 11.284], [6.154, 0.969, 7.792], [7.594, 1.298, 5.624], [10.492, 2.656, 8.336], [0.578, 3.699, 7.24], [8.047, 9.449, 9.239], [4.754, 2.398, 10.829], [1.665, 7.322, 9.902], [1.463, 10.107, 10.439], [9.18, 1.547, 5.962], [6.38, 7.662, 9.947], [6.654, 5.392, 6.217], [1.184, 3.684, 11.624], [1.103, 9.783, 12.077], [1.204, 1.643, 8.714], [1.617, 0.294, 13.109], [7.358, 9.189, 11.839], [4.866, 1.554, 12.14], [8.523, 0.966, 13.772], [7.882, 5.614, 7.222], [3.874, 9.891, 6.247], [2.011, 6.292, 8.712], [9.862, 9.703, 12.027], [5.847, 5.355, 10.497], [5.508, 2.968, 6.079], [2.503, 5.821, 11.923], [10.183, 0.298, 5.613], [0.75, 9.684, 6.176], [4.953, 0.424, 5.544], [7.866, 7.819, 9.353], [9.308, 1.839, 7.561], [2.403, 4.495, 10.988], [10.199, 1.77, 11.779], [3.722, 3.623, 11.204], [0.666, 5.363, 5.104], [6.073, 1.426, 6.226], [3.725, 6.947, 6.409], [9.153, 5.271, 6.378], [5.13, 4.514, 8.217], [2.18, 4.846, 9.416], [10.085, 3.349, 11.327], [10.303, 4.247, 5.919], [4.221, 5.457, 5.952], [9.984, 3.33, 9.678], [1.31, 0.104, 8.984], [7.928, 0.931, 11.072], [6.289, 4.339, 9.346], [3.804, 10.355, 7.811], [9.023, 4.198, 12.07], [2.442, 7.147, 5.473], [4.506, 8.368, 6.172], [0.769, 9.697, 7.809], [0.193, 8.203, 5.71], [7.19, 10.12, 10.472], [5.918, 6.719, 12.648], [7.91, 7.113, 7.873], [4.909, 0.551, 8.761], [4.082, 7.577, 10.976], [7.689, 4.542, 8.444], [4.017, 1.65, 9.533], [3.37, 6.848, 8.006], [5.664, 10.278, 9.971], [8.905, 7.464, 10.602], [9.032, 0.81, 12.295], [0.943, 6.561, 23.458], [0.935, 2.559, 21.89], [0.943, 5.084, 22.074], [4.441, 1.307, 23.47], [2.869, 4.002, 20.301], [4.471, 8.439, 19.596], [2.693, 5.41, 23.89], [0.835, 9.748, 19.614], [7.547, 8.857, 17.943], [0.298, 5.918, 16.678], [6.191, 3.97, 22.364], [6.193, 0.159, 23.896], [0.94, 1.304, 23.47], [7.939, 10.338, 22.076], [6.142, 8.661, 14.865], [8.273, 1.446, 18.136], [2.716, 9.262, 20.283], [3.343, 6.784, 19.191], [4.556, 3.356, 16.172], [4.533, 2.371, 19.481], [7.942, 6.56, 23.46], [4.438, 7.808, 21.882], [0.941, 10.339, 22.068], [7.772, 8.65, 15.901], [2.69, 2.601, 23.844], [7.936, 2.56, 21.884], [7.918, 6.611, 16.011], [6.511, 0.255, 18.058], [6.194, 7.85, 23.838], [7.94, 1.309, 23.468], [4.442, 10.335, 22.081], [2.691, 3.969, 22.368], [9.639, 9.472, 15.776], [4.757, 9.539, 18.015], [1.067, 8.723, 18.014], [5.67, 4.562, 15.191], [6.191, 9.222, 22.366], [9.69, 9.225, 22.354], [7.889, 2.808, 19.576], [0.925, 3.793, 16.324], [6.267, 9.203, 20.269], [4.442, 6.555, 23.465], [2.685, 7.853, 23.835], [9.684, 2.605, 23.846], [7.937, 7.81, 21.875], [1.138, 2.627, 19.752], [2.75, 4.05, 15.492], [9.692, 5.415, 23.888], [4.44, 5.084, 22.075], [9.391, 3.722, 15.971], [9.692, 7.856, 23.825], [4.581, 5.332, 19.695], [4.438, 2.556, 21.885], [2.69, 9.221, 22.36], [6.279, 1.388, 19.792], [2.784, 1.455, 19.35], [9.722, 3.574, 20.246], [5.98, 6.776, 19.53], [7.832, 7.842, 19.677], [9.692, 0.161, 23.886], [6.192, 5.409, 23.888], [9.592, 8.983, 20.239], [5.058, 1.729, 17.589], [8.794, 5.33, 17.186], [2.687, 0.158, 23.889], [9.032, 6.467, 18.892], [7.941, 5.088, 22.073], [0.944, 7.81, 21.872], [6.188, 2.601, 23.839], [9.689, 3.972, 22.369], [7.606, 4.134, 18.19], [4.388, 4.099, 18.17], [4.51, 6.947, 14.786], [3.0, 0.074, 16.6], [8.898, 7.529, 13.4], [6.008, 0.416, 13.968], [1.717, 8.298, 12.259], [1.076, 3.897, 18.25], [0.965, 6.2, 19.341], [2.714, 2.305, 13.449], [9.239, 1.194, 16.059], [0.72, 7.977, 16.084], [7.669, 5.312, 13.743], [6.011, 3.89, 20.291], [0.862, 1.821, 16.042], [7.192, 0.252, 16.136], [4.263, 1.697, 15.095], [2.607, 8.354, 15.493], [0.197, 1.01, 19.183]]}, "structure_after_r2SCAN": {"cell_angstrom": [10.5, 10.5, 29.0], "elements": "O Si O O O Si Si Si Si O O Si O O Si O O Si O O O Si O O O O O Si Si Si O O O O O Si O Si O Si O O O Si Si O O O Si Si O O Si O Si O O O O O O Si O O Si O O O O O O Si Hf O O Hf O Hf O Hf O O Hf O Hf O O O O O Hf Hf Hf O O Hf O O O Hf O Hf O Hf O O O O Hf Hf Hf Hf O Hf O O O Hf O O O O O Hf O Hf O O O O Hf O O O O Hf O O O O O Hf O O Sr Sr O Sr O O Sr Sr Lu Lu Sr O O O O O O", "tags": "00010110100001111010110111100011010001011100000110011110100001100101011122221121112222111111222122112222111122111222211221212211111221112122221111111111111111111", "positions_angstrom": [[9.705, 2.914, 5.186], [5.353, 4.503, 6.596], [2.316, 9.972, 5.71], [6.18, 2.911, 10.082], [0.91, 6.389, 7.526], [8.813, 8.3, 11.973], [5.617, 6.839, 11.117], [0.956, 6.766, 5.927], [2.568, 7.287, 11.294], [6.154, 0.969, 7.792], [7.594, 1.298, 5.624], [10.492, 2.656, 8.336], [0.578, 3.699, 7.24], [8.05, 9.45, 9.182], [4.803, 2.387, 10.828], [1.692, 7.317, 9.907], [1.627, 10.061, 10.385], [9.18, 1.547, 5.962], [6.403, 7.666, 9.928], [6.654, 5.392, 6.217], [1.253, 3.624, 11.597], [1.169, 9.773, 12.006], [1.204, 1.643, 8.714], [1.581, 0.334, 13.021], [7.431, 9.19, 11.783], [4.959, 1.492, 12.093], [8.8, 1.027, 13.591], [7.882, 5.614, 7.222], [3.874, 9.891, 6.247], [2.011, 6.292, 8.712], [9.934, 9.689, 11.836], [5.867, 5.36, 10.476], [5.508, 2.968, 6.079], [2.516, 5.796, 11.908], [10.183, 0.298, 5.613], [0.75, 9.684, 6.176], [4.953, 0.424, 5.544], [7.884, 7.825, 9.336], [9.308, 1.839, 7.561], [2.458, 4.469, 10.984], [10.299, 1.668, 11.369], [3.792, 3.621, 11.206], [0.666, 5.363, 5.104], [6.073, 1.426, 6.226], [3.725, 6.947, 6.409], [9.153, 5.271, 6.378], [5.13, 4.514, 8.217], [2.22, 4.846, 9.409], [10.183, 3.3, 11.234], [10.303, 4.247, 5.919], [4.221, 5.457, 5.952], [10.034, 3.478, 9.601], [1.359, 0.105, 8.97], [7.934, 0.932, 10.986], [6.297, 4.336, 9.343], [3.804, 10.355, 7.811], [9.098, 4.036, 12.048], [2.442, 7.147, 5.473], [4.506, 8.368, 6.172], [0.769, 9.697, 7.809], [0.193, 8.203, 5.71], [7.197, 10.113, 10.425], [6.059, 6.728, 12.613], [7.91, 7.113, 7.873], [4.909, 0.551, 8.761], [4.121, 7.544, 10.975], [7.689, 4.542, 8.444], [4.042, 1.668, 9.517], [3.37, 6.848, 8.006], [5.663, 10.24, 9.937], [8.948, 7.452, 10.543], [9.16, 0.811, 12.09], [1.561, 6.48, 23.214], [1.553, 2.477, 21.646], [1.561, 5.003, 21.83], [5.059, 1.226, 23.227], [3.487, 3.899, 20.059], [5.073, 8.341, 19.379], [3.311, 5.329, 23.647], [1.446, 9.779, 19.401], [8.151, 8.801, 17.707], [0.797, 5.925, 16.4], [6.808, 3.889, 22.12], [6.811, 0.077, 23.653], [1.557, 1.222, 23.226], [8.557, 10.256, 21.832], [6.555, 8.616, 14.733], [8.821, 1.394, 17.902], [3.317, 9.168, 20.033], [3.956, 6.689, 18.937], [5.01, 3.26, 16.027], [5.091, 2.289, 19.308], [8.56, 6.478, 23.217], [5.056, 7.726, 21.639], [1.559, 10.258, 21.825], [8.259, 8.622, 15.647], [3.308, 2.519, 23.601], [8.554, 2.479, 21.641], [8.344, 6.575, 15.86], [7.074, 0.168, 17.892], [6.812, 7.769, 23.594], [8.558, 1.227, 23.225], [5.06, 10.254, 21.838], [3.309, 3.887, 22.125], [10.13, 9.478, 15.491], [5.349, 9.398, 17.777], [1.646, 8.778, 17.777], [6.153, 4.403, 15.04], [6.809, 9.14, 22.122], [10.308, 9.143, 22.111], [8.469, 2.746, 19.356], [1.409, 3.853, 16.115], [6.874, 9.162, 20.008], [5.06, 6.473, 23.222], [3.303, 7.772, 23.592], [10.302, 2.523, 23.603], [8.555, 7.728, 21.632], [1.707, 2.611, 19.516], [3.254, 4.07, 15.316], [10.31, 5.334, 23.644], [5.058, 5.002, 21.831], [9.872, 3.715, 15.759], [10.31, 7.774, 23.582], [5.208, 5.258, 19.481], [5.056, 2.475, 21.642], [3.308, 9.14, 22.117], [6.855, 1.33, 19.596], [3.334, 1.353, 19.159], [10.318, 3.511, 20.008], [6.596, 6.717, 19.304], [8.444, 7.809, 19.442], [10.31, 0.079, 23.642], [6.809, 5.327, 23.645], [10.228, 8.933, 19.99], [5.578, 1.613, 17.422], [9.301, 5.322, 16.986], [3.304, 0.077, 23.646], [9.637, 6.431, 18.669], [8.559, 5.006, 21.829], [1.561, 7.728, 21.628], [6.806, 2.52, 23.596], [10.307, 3.891, 22.126], [8.177, 4.089, 17.994], [4.976, 4.02, 17.967], [4.928, 6.93, 14.859], [3.517, 0.016, 16.593], [9.065, 7.597, 13.329], [6.305, 0.357, 13.898], [1.758, 8.292, 12.249], [1.65, 3.906, 18.027], [1.551, 6.224, 19.2], [2.891, 2.181, 13.532], [9.709, 1.214, 15.829], [1.207, 8.016, 15.872], [7.924, 5.312, 13.678], [6.62, 3.818, 20.056], [1.36, 1.883, 15.714], [7.687, 0.192, 15.941], [4.594, 1.594, 15.002], [3.083, 8.405, 15.264], [0.768, 1.012, 18.897]]}, "run_times": ["melt and quench of 2 cells with the learned potential PET-MAD, 64 runs (161 atoms): 2,335 to 5,266 s each on 4 vCPUs (AMD EPYC, Intel Xeon).", "r²SCAN relaxation, 128 runs (161 atoms): 110 to 1,275 s each on 16 vCPUs (AMD EPYC, Intel Xeon).", "HSE06 single point, 4 runs (161 atoms): 382 to 676 s each on 16 vCPUs (AMD EPYC)."]}